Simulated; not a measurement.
{"formula": "TaNb2Mo", "space_group": "F-43m", "property": "orbital make-up of the electronic states", "method": {"name": "r²SCAN, with Löwdin's projections of the states", "program": "our DFT code", "known_error": "In our tests on 61 crystals, our DFT code and VASP agreed within 0.05 eV on a centre and 1 point on a share nine times in ten, but another choice of orbitals often changes a share by 10 to 60% of itself, and typically moves a centre by 0.1 eV, or by 0.3 for an early metal's d and 0.7 for a metal's p."}, "notes": ["Our DFT code projects the states on free atoms' orbitals, made orthogonal by Löwdin's method, and our own script averages over energy, so counts and shares are approximate.", "A shell's centre is the mean energy of the middle 80% of its filled states, over all its element's atoms, and its marks are the means around their 10% and 90% points. Its count includes its share of the bonds, so a formally empty shell has one too.", "Energies are from the Fermi level, and states are counted down to −17 eV. A shell may have gaps between its marks, so its centre is a mean and needn't be a level. Weight in a distant band can pull a mark far out, and the centre too.", "Densities of states are of both spins, and are converged to about 5%, except beside narrow peaks and in dips. Those at the Fermi level are averaged over about 0.1 eV, so beside a steep edge they take in its tail.", "The rest of the states lies in shells that aren't named, such as most elements' outer s, or in no orbital, as between the atoms. Most metals' empty p shells aren't projected on, so their neighbours' counts and shares take in part of that weight.", "These states are calculated without spin–orbit coupling, which would split Ta 5d."], "caution": "The crystal's structure or ground state is in some doubt; see the notes after the results.", "values": {"filled_shells": {"Ta 5d": {"electrons_per_atom": 3.9, "centre_eV": -1.8, "lower_mark_eV": -3.5, "upper_mark_eV": -0.3}, "Nb 4d": {"electrons_per_atom": 4.3, "centre_eV": -1.79, "lower_mark_eV": -3.7, "upper_mark_eV": -0.3}, "Mo 4d": {"electrons_per_atom": 5.3, "centre_eV": -1.89, "lower_mark_eV": -3.5, "upper_mark_eV": -0.5}}, "states_at_the_fermi_level_per_eV_per_atom": 1.07, "mean_states_per_eV_per_atom_in_ranges_from_the_fermi_level": {"−1.5 to 0 eV": 1.31, "−0.3 to 0 eV": 1.37, "0 to 0.3 eV": 0.88, "0 to 1.5 eV": 0.54}, "shares_at_the_fermi_level_percent": {"Nb 4d": 47, "Mo 4d": 19, "Ta 5d": 19, "the rest": 14}, "states_at_the_fermi_level_per_eV_per_atom_of_its_element": {"Ta 5d": 0.83, "Nb 4d": 1.01, "Mo 4d": 0.83}}, "structure": {"cell": {"a": 6.514}, "sites": [["Ta", "4a", 0, 0, 0], ["Nb", "4b", 0.5, 0.5, 0.5], ["Nb", "4c", 0.25, 0.25, 0.25], ["Mo", "4d", 0.75, 0.75, 0.75]], "relaxed_in": "r²SCAN", "starting_structure": "a calculated one from the Open Quantum Materials Database"}, "ground_state": {"method": "r²SCAN", "program": "our DFT code", "energy_above_hull_meV_per_atom": 35, "magnetic_order": "none"}, "notes_on_the_results": {"notes": ["Within 1.5 eV of the Fermi level the density of states, per eV and atom and averaged over about 0.1 eV, is highest (1.70) at −0.55 eV. It stays above half of that from −2.08 to +0.18 eV, which reaches beyond those 1.5 eV. Within 1.5 eV of the Fermi level it is lowest (0.30) at the upper end of that range.", "The remaining notes are on the crystal's structure and ground state.", "Another structure of this formula, one from Alexandria in space group I4/mmm, lies 12 meV per atom below the crystal."]}, "run_times": {"this_property": ["Our DFT code, r²SCAN single point with density of states (4 atoms, 10×10×10 k-mesh, 18×18×18 k-mesh for the density of states): 25 s on 4 vCPUs (AMD EPYC)."]}}